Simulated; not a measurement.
{"formula": "CeNiV2O8", "space_group": "P-3m1", "property": "magnetic ground state among collinear orders", "method": {"name": "r²SCAN+U (U = 1 eV on Ce, 2.4 eV on Ni and 1 eV on V)", "program": "dft", "known_error": "On oxides and halides with a U in our tests, it told rightly whether a magnet has a net moment or is an antiferromagnet in 158 of 184, missed measured ordered moments by 0.3 μB on average, and gave an order to 10 of 11 that really have none."}, "notes": ["The moments are spins alone, and a site's is that within a sphere whose radius is about 0.4 of its atom's shortest bond.", "A label such as O2 counts that element's sites, in the structure's order.", "In our tests on oxides of divalent Mn or Ni, the gap in r²SCAN with a U was mostly too narrow, by up to 1.8 eV."], "caution": "Some of these results are doubtful; see the notes after them.", "structure": {"cell": {"a": 5.734, "c": 5.851}, "sites": [["Ce", "1a", 0, 0, 0], ["Ni", "1b", 0, 0, 0.5], ["V", "2d", "1/3", "2/3", 0.3545], ["O", "2d", "1/3", "2/3", 0.6259], ["O", "6i", 0.1624, 0.8376, 0.2678]], "relaxed_in": "r²SCAN+U (U = 1 eV on Ce, 2.4 eV on Ni and 1 eV on V)", "starting_structure": "a calculated one from the Alexandria database"}, "values": {"magnetic_order": "ferromagnetic", "kind_of_order_is_decided_in_this_method": false, "net_moment_μB_per_formula_unit": 2.0, "magnetisation_T": 0.14, "site_moments_μB": {"Ni": 1.7, "O2": 0.03}, "list_of_orders": [{"order": "parallel spins", "energy_meV_per_magnetic_atom": 0}, {"order": "spins opposed in none of the Ni–Ni pairs at 5.73 Å and all at 5.85 Å", "energy_meV_per_magnetic_atom": 0.1}, {"order": "spins opposed in 2/3 of the Ni–Ni pairs at 5.73 Å and none at 5.85 Å", "energy_meV_per_magnetic_atom": 0.3}, {"order": "spins opposed in 2/3 of the Ni–Ni pairs at 5.73 Å and all at 5.85 Å", "energy_meV_per_magnetic_atom": 0.4}]}, "ground_state": {"method": "r²SCAN+U", "program": "dft", "energy_above_hull_meV_per_atom": 117}, "notes_on_the_results": {"notes": ["By their coarse meshes of k-points, the list's energies can be several meV off.", "The lowest orders that were compared lie within 1 meV per magnetic atom of each other, so in this method the crystal would order only below about 10 K, if at all, unless other pairs of spins couple more strongly.", "The magnetic order is undecided, since the lowest states are too close to rank with confidence. One of them has opposed spins and no net moment, and the values are for another.", "This is the lowest state found from five collinear starts. The list's distances and energies, per Ni, are from rougher runs with fewer k-points, on the structure relaxed from parallel spins. With the full k-points, and relaxed only where that promised a gain, the best other state lies 0.1 meV per Ni higher. The gap depends on the order: in r²SCAN+U and on the same k-points, another state, with opposed spins and no net moment, has a gap that is 0.06 eV wider. The list leaves out the state without moments, which lies at +2523."]}}